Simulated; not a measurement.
{"formula": "CsPb(CO3)F", "space_group": "P-6m2", "property": "refractive index and optical absorption", "method": {"name": "r²SCAN with spin–orbit coupling, by independent particles, with the shift that would give HSE06's gap without the coupling, and without excitons, local fields or phonons", "program": "dft", "known_error": "In our tests it missed 15 measured gaps of compounds of Tl, Pb or Bi by 0.4 eV on average, mostly too low, and eight refractive indices were 4% too high."}, "notes": ["Each transition is smeared by 0.1 eV, which limits how well an onset is placed.", "Local fields, which are strong in a molecule or a molecular ion, would lower the index most along its bonds, and can halve the birefringence, though they hardly changed a carbonate's.", "In our tests on five halides of Tl or Pb, HSE06's gap with the coupling was 0.4 to 1.0 eV narrower than the measured one.", "The remaining notes are on the crystal's structure and ground state.", "The gap in r²SCAN is typically 20 to 30% too narrow, by our tests.", "With spin–orbit coupling a gap in r²SCAN is usually too narrow, so it needn't be nearer the real one than the gap without."], "structure": {"cell": {"a": 5.414, "c": 4.985}, "sites": [["Cs", "1a", 0, 0, 0], ["Pb", "1d", "1/3", "2/3", 0.5], ["C", "1f", "2/3", "1/3", 0.5], ["O", "3k", 0.8041, 0.1959, 0.5], ["F", "1c", "1/3", "2/3", 0]], "relaxed_in": "r²SCAN", "starting_structure": "a measured one from the Crystallography Open Database"}, "values": {"refractive_index_at_long_wavelengths": 1.82, "electronic_permittivity": 3.3, "refractive_index_at_589_nm": 1.87, "refractive_index_at_589_nm_by_polarisation": {"across c": 1.91, "along c": 1.77}, "birefringence_at_long_wavelengths": 0.128, "birefringence_at_589_nm": 0.139, "abbe_number": 23, "onset_of_direct_absorption_at_1_per_μm_eV": 4.01, "onset_above_band_gap_eV": 0.01, "onset_of_direct_absorption_at_10_per_μm_eV": 4.32, "direct_absorption_at_589_nm_per_μm": 0, "efficiency_of_an_ideal_solar_cell_0.5_μm_thick_by_direct_absorption_percent": 0.0}, "measured": ["The measured optical gap is 4.15 eV, at an unstated temperature, by UV-visible diffuse reflectance, taken here to be of the form with space group P-6m2 (quoted by Narsimha Rao et al., Physical Chemistry Chemical Physics, 2017).", "A measured optical gap includes the effect of vibrations, which usually narrow it, by as much as 1 eV in the widest gaps. The exciton's binding lowers it too, and only some calculations include that. It can lie above a calculated one where the gap is indirect or forbidden, or where it is read from a Tauc plot, which depends on the kind of transition that is assumed."], "ground_state": {"method": "r²SCAN", "program": "dft", "energy_above_hull_meV_per_atom": 0, "magnetic_order": "none"}, "notes_on_the_results": {"notes": ["Every transition is moved up by 0.74 eV, which without the coupling would make the least direct gap 5.02 eV, as in HSE06. The coupling narrows r²SCAN's least direct gap by 1.01 eV, to 3.27 eV, which the shift makes 4.01 eV. It narrows r²SCAN's band gap by 0.71 eV, and the same change turns the 4.71 eV in HSE06 into 4.00 eV.", "All polarisations reach 1 per μm together, at 4.01 eV.", "Up to 11 eV, the mean ε₂, smoothed, has peaks of 3.4 at 5.8 eV, 2.5 at 6.9 eV, 4.0 at 8.7 eV and 1.5 at 9.4 eV.", "Without the coupling, by the same functional and shift, absorption would reach 1 per μm at 5.02 eV, which is 0.31 eV above its band gap of 4.71 eV; the spread between polarisations would be 0.28 eV; the index at 589 nm would be 1.82; the Abbe number would be 29.7; a film's efficiency would be 0.0%."]}, "run_times": {"this_property": ["r²SCAN single point (7 atoms, 5×5×5 k-mesh): 6 s on 4 vCPUs (AMD EPYC).", "HSE06 single point with band energies (7 atoms, 4×4×4 k-mesh, bands at 2 k-points): 13 s on 16 vCPUs (AMD EPYC).", "r²SCAN+SOC single point with band energies (7 atoms, 5×5×5 k-mesh, with a search for the band edges over many further k-points): 10 s on 16 vCPUs (AMD EPYC).", "r²SCAN+SOC single point with independent-particle optics (7 atoms, 150 k-points, 32,400-point k-mesh for the optics, 52 empty bands): 23 min on 16 vCPUs (AMD EPYC).", "r²SCAN single point with independent-particle optics (7 atoms, 150 k-points, 32,400-point k-mesh for the optics, 26 empty bands): 3.0 min on 16 vCPUs (AMD EPYC).", "r²SCAN single point with independent-particle optics (7 atoms, 150 k-points, 26 empty bands): 60 s on 4 vCPUs (AMD EPYC).", "Together these used 7.2 vCPU-hours."]}}